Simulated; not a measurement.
{"formula": "Y2CoB6", "space_group": "Pbam", "property": "orbital make-up of the electronic states", "method": {"name": "r²SCAN, with Löwdin's projections of the states", "program": "our DFT code", "known_error": "In our tests on 61 crystals, our DFT code and VASP agreed within 0.05 eV on a centre and 1 point on a share nine times in ten, but another choice of orbitals often changes a share by 10 to 60% of itself, and typically moves a centre by 0.1 eV, or by 0.3 for an early metal's d and 0.7 for a metal's p."}, "notes": ["Our DFT code projects the states on free atoms' orbitals, made orthogonal by Löwdin's method, and our own script averages over energy, so counts and shares are approximate.", "A shell's centre is the mean energy of the middle 80% of its filled states, over all its element's atoms, and its marks are the means around their 10% and 90% points. Its count includes its share of the bonds, so a formally empty shell has one too.", "Energies are from the Fermi level, and states are counted down to −12 eV, or −17 for Y 4d and B 2p. A shell may have gaps between its marks, so its centre is a mean and needn't be a level. Weight in a distant band can pull a mark far out, and the centre too.", "Densities of states are of both spins, and are converged to about 5%, except beside narrow peaks and in dips. Those at the Fermi level are averaged over about 0.1 eV, so beside a steep edge they take in its tail.", "The rest of the states lies in shells that aren't named, such as most elements' outer s, or in no orbital, as between the atoms. Most metals' empty p shells aren't projected on, so their neighbours' counts and shares take in part of that weight.", "The d shell of Y is wide enough to take in part of the neighbours' states, so its weight in the filled states and at the Fermi level can be too high.", "The remaining notes are on the crystal's structure and ground state.", "r²SCAN puts the magnetic metals Cr, Fe and Co too low in energy beside many of their compounds, so one that has been made can seem unstable, most of all where that element is among its competing phases.", "r²SCAN can give a metal moments that are too large, or that the real one lacks, and can choose the wrong order."], "caution": "The crystal's structure or ground state is in some doubt; see the notes after the results.", "structure": {"cell": {"a": 9.117, "b": 11.475, "c": 3.602}, "sites": [["Y", "4g", 0.0565, 0.1295, 0], ["Y", "4g", 0.1743, 0.4145, 0], ["Co", "4g", 0.1388, 0.6786, 0], ["B", "4h", 0.014, 0.2886, 0.5], ["B", "4h", 0.0538, 0.5678, 0.5], ["B", "4h", 0.1114, 0.9696, 0.5], ["B", "4h", 0.1342, 0.8144, 0.5], ["B", "4h", 0.2084, 0.2351, 0.5], ["B", "4h", 0.2464, 0.5818, 0.5]], "relaxed_in": "r²SCAN", "starting_structure": "a calculated one from the Open Quantum Materials Database"}, "values": {"filled_shells": {"Y 4d": {"electrons_per_atom": 2.0, "centre_eV": -3.78, "lower_mark_eV": -9.2, "upper_mark_eV": -0.9}, "Co 3d": {"electrons_per_atom": 7.7, "centre_eV": -2.38, "lower_mark_eV": -4.3, "upper_mark_eV": -0.9}, "B 2p": {"electrons_per_atom": 2.5, "centre_eV": -3.94, "lower_mark_eV": -8.5, "upper_mark_eV": -1.3}}, "states_at_the_fermi_level_per_eV_per_atom": 0.2, "mean_states_per_eV_per_atom_in_ranges_from_the_fermi_level": {"−1.5 to 0 eV": 0.32, "−0.3 to 0 eV": 0.17, "0 to 0.3 eV": 0.17, "0 to 1.5 eV": 0.25}, "shares_at_the_fermi_level_percent": {"B 2p": 40, "Y 4d": 28, "Co 3d": 28, "the rest": 5}, "states_at_the_fermi_level_per_eV_per_atom_of_its_element": {"Y 4d": 0.25, "Co 3d": 0.5, "B 2p": 0.12}}, "ground_state": {"method": "r²SCAN", "program": "our DFT code", "energy_above_hull_meV_per_atom": 34, "magnetic_order": "antiferromagnetic", "kind_of_order_is_decided_in_this_method": false}, "notes_on_the_results": {"notes": ["Within 1.5 eV of the Fermi level the density of states, per eV and atom and averaged over about 0.1 eV, is highest (0.67) at the lower end of that range. Within 1.5 eV of the Fermi level it is lowest (0.15) at +0.25 eV.", "The remaining notes are on the crystal's structure and ground state.", "The magnetic order is undecided, since the lowest states are too close to rank with confidence."]}, "run_times": {"this_property": ["Our DFT code, r²SCAN single point with density of states (36 atoms, 120 k-points, 864-point k-mesh for the density of states, spin-polarised): 5.2 min on 16 vCPUs (AMD EPYC)."]}}